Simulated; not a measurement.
{"formula": "Mn5SiB2", "space_group": "I4/mcm", "property": "dilute substitutional solute", "of": {"solute": "Nb"}, "method": {"name": "r²SCAN supercell, relaxed in a fixed cell and corrected for its strain", "program": "dft", "known_error": "In pure non-magnetic metals, plain r²SCAN missed 22 measured heats of solution by 0.13 eV on average and up to 0.5, 32 changes of volume by 0.6 Å³ and up to 3.8, with transition metals' the worst, and 18 bindings with a vacancy by 0.07 eV and up to 0.2, and all three heats at saturation were 0.3 to 0.7 eV too high; no compound was checked; no magnet was checked in this functional."}, "notes": ["One atom of Nb took the place of one of Mn or Si or B in a ferromagnetic supercell of 80 atoms that repeats every 10.2 Å, and the atoms were relaxed in the fixed cell. Each of four unlike sites was calculated.", "An element's sites are numbered in the order in which the structure lists them.", "The remaining notes are on the crystal's structure and ground state.", "r²SCAN can give a metal moments that are too large, or that the real one lacks, and can choose the wrong order."], "caution": "Some of these results are doubtful; see the notes after them.", "values": {"replaces": "Mn", "site": ["Mn", "16l", 0.1698, 0.6698, 0.1363], "heat_of_solution_from_its_element_eV": -0.17, "chemical_potential_of_the_replaced_atom_for_that_heat_from_its_element_eV": -0.09, "heat_of_solution_at_saturation_eV": 0.69, "change_of_volume_Å3_per_solute_atom": 8.2, "solute_moment_μB": -0.2}, "structure": {"cell": {"a": 5.585, "c": 10.398}, "sites": [["Mn", "4c", 0, 0, 0], ["Mn", "16l", 0.1698, 0.6698, 0.1363], ["Si", "4a", 0, 0, 0.25], ["B", "8h", 0.3816, 0.8816, 0]], "relaxed_in": "r²SCAN", "starting_structure": "a calculated one from the Materials Project"}, "ground_state": {"method": "r²SCAN", "program": "dft", "energy_above_hull_meV_per_atom": 28, "magnetic_order": "ferromagnetic"}, "notes_on_the_results": {"notes": ["Its heat of solution on Mn2 is −0.17 eV, counted from bcc Nb (space group Im-3m), so dissolving it gives off heat. By these energies the host lies above a mixture of other phases, and so can't grow in equilibrium. The conditions that those would set stand in for its growth, and of them the one that favours the solute most is taken, with a chemical potential, counted from the element at 0 K, of −0.09 eV for Mn, in equilibrium with solid Mn₃Si from our own calculations and solid Mn₅Si₃ from the Materials Project. The heat would be 0.85 eV on Mn1, 3.11 eV on Si and 3.96 eV on B, in the growth that favours each. So those differences needn't be site preferences. The Nb prefers the site of Mn2 to that of Si by 3.56 eV where the host is grown poorest in Mn, and the site of Mn2 to that of Si by 3.19 eV where it is poorest in Si or B. At saturation the heat on Mn2 is 0.69 eV, with chemical potentials, counted from the elements at 0 K, of −0.76 eV for Nb and 0.00 eV for Mn, in equilibrium with solid MnB from the Materials Project and solid NbB from the Materials Project. The higher the heat at saturation, the less dissolves. The host lies 28 meV per atom above its competing phases of other formulas, and is taken as level with them for the chemical potentials, which is a convention: setting them by the host and some of those phases could move a heat by many times that much.", "With the Nb on Mn2, relaxing moves the nearest atoms: 3 B by 0.09 Å outwards on average; 2 Si by 0.12 Å outwards; 2 Mn by 0.02 Å outwards. The Nb ends 0.07 Å off the site, and as nearest neighbours has 3 B at 2.29 to 2.31 Å, 2 Si at 2.49 Å and 4 Mn at 2.57 to 2.69 Å. By the cell's stress and the host's bulk modulus, each atom of Nb would swell the crystal by 8.2 Å³, or 81% of a mean atom's volume. For the fixed cell's strain, 0.03 eV has been taken off its energy there. For a large misfit, larger cells changed the heats by up to 0.2 eV in our three tests, and may change them by more. The Nb has a moment of 0.16 μB, against the host's. It changes the crystal's net moment by −2.51 μB.", "On Si the Nb would change the volume by +11.5 Å³, has a moment of 0.61 μB against the host's, and has 10 Mn at 2.46 to 2.69 Å. On B it would change the volume by +20.3 Å³, ends 0.68 Å off the site, has a moment of 0.39 μB against the host's, and has 8 Mn at 2.29 to 2.73 Å and 1 B at 2.35 Å.", "With the Nb on Mn1, a check fails. It changes the moments of atoms over 5.2 Å away by up to 0.5 μB, so the supercell has left the crystal's magnetic state. That bears only on a much dearer site's figure.", "No site between the atoms was calculated. Each cell was relaxed again after the Nb had been pushed 0.3 Å off its place, so that no symmetry could hold it. That lowered the cell's energy by 0.21 eV for the lone Nb on B, and the results above are for that form. A lower form may still have been missed. Zero-point motion and the entropy of vibrations are left out."]}, "run_times": {"this_property": ["Choice of a supercell: 2 s on 16 vCPUs (AMD EPYC).", "r²SCAN single point (16 atoms, 960 k-points, spin-polarised): 2.5 min on 16 vCPUs (AMD EPYC).", "r²SCAN single point, 17 runs (spin-polarised): from 57 s (80 atoms, 3×3×3 k-mesh) to 18 min (80 atoms, 192 k-points) on 16 vCPUs (AMD EPYC), summing to 80 min.", "r²SCAN relaxation in a fixed cell, 13 runs (80 atoms, 3×3×3 k-mesh, spin-polarised): from 80 s (4 steps) to 7.0 min (6 steps) on 16 vCPUs (AMD EPYC), summing to 57 min.", "Together these used 37 vCPU-hours.", "Its runs, timed or not, include those on the perfect crystal, but not any shared ones behind its elements' energies and its competing phases."]}}